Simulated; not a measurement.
{"formula": "MnCoGe", "space_group": "Ima2", "property": "electric field gradients and quadrupole couplings", "method": {"name": "r²SCAN", "program": "dft", "known_error": "In our tests on 74 crystals, none a known magnet or with a U, 83 quadrupole couplings lay typically 10% from the measured ones, but small ones can be far off, and in four salts with nearly degenerate d orbitals Fe's Mössbauer splittings were mostly 1.6 to 3 times too large."}, "notes": ["The gradients are for atoms at rest. Vzz is the tensor's principal value of largest size. A coupling is the size of eQVzz/h, for the isotope's tabulated quadrupole moment Q (Stone, IAEA, INDC(NDS)-0833, 2021). A site's number counts its element's sites in the structure's order.", "The gradients are those of the magnetic state, whose order, uneven filling of the orbitals or slight distortion can give a site a gradient or an asymmetry that the structure's symmetry forbids. Where it makes a site's atoms differ, the largest is given. An NQR line leaves out the hyperfine field of that order, which would split it.", "The remaining notes are on the crystal's structure and ground state.", "r²SCAN can give a metal moments that are too large, or that the real one lacks, and can choose the wrong order.", "r²SCAN's large moments on Mn made several metals' volumes over 5% too large in our tests."], "caution": "Some of these results are doubtful; see the notes after them.", "values": {"sites": {"Mn1": {"Vzz_1e21_V_per_m2": -2.46, "asymmetry": 0.21, "isotope": "55Mn", "quadrupole_coupling_size_MHz": 19.6, "highest_NQR_line_MHz": 5.83}, "Mn2": {"Vzz_1e21_V_per_m2": -1.42, "asymmetry": 0.58, "isotope": "55Mn", "quadrupole_coupling_size_MHz": 11.3, "highest_NQR_line_MHz": 3.2}, "Mn3": {"Vzz_1e21_V_per_m2": -2.87, "asymmetry": 0.54, "isotope": "55Mn", "quadrupole_coupling_size_MHz": 22.9, "highest_NQR_line_MHz": 6.53}, "Co1": {"Vzz_1e21_V_per_m2": 4.8, "asymmetry": 0.44, "Vzz_axis": "at 44° to its shortest bond (to Ge)", "isotope": "59Co", "quadrupole_coupling_size_MHz": 48.7, "highest_NQR_line_MHz": 10.2}, "Co2": {"Vzz_1e21_V_per_m2": -1.18, "asymmetry": 0.82, "Vzz_axis": "at 35° to its shortest bond (to Ge)", "isotope": "59Co", "quadrupole_coupling_size_MHz": 12.0, "highest_NQR_line_MHz": 2.38}, "Ge1": {"Vzz_1e21_V_per_m2": 4.71, "asymmetry": 0.67, "isotope": "73Ge", "quadrupole_coupling_size_MHz": 22.3, "highest_NQR_line_MHz": 3.58}, "Ge2": {"Vzz_1e21_V_per_m2": 4.98, "asymmetry": 0.33, "isotope": "73Ge", "quadrupole_coupling_size_MHz": 23.6, "highest_NQR_line_MHz": 3.9}}}, "structure": {"cell": {"a": 6.786, "b": 10.843, "c": 6.337}, "sites": [["Mn", "4b", 0.25, 0.0077, 0], ["Mn", "4b", 0.25, 0.2162, 0.372], ["Mn", "4b", 0.25, 0.6903, 0.8963], ["Co", "4a", 0, 0, 0.3398], ["Co", "8c", 0.0357, 0.6268, 0.2228], ["Ge", "4b", 0.25, 0.0265, 0.6015], ["Ge", "8c", 0.0086, 0.6686, 0.5903]], "relaxed_in": "r²SCAN", "starting_structure": "a calculated one from the Open Quantum Materials Database"}, "ground_state": {"method": "r²SCAN", "program": "dft", "energy_above_hull_meV_per_atom": 0, "magnetic_order": "ferromagnetic"}, "notes_on_the_results": {"notes": ["By Löwdin's projections, Co1's d orbitals hold 7.92 electrons, and dxy + dx²−y² − (dxz + dyz)/2 − dz² is +0.09, with z along the axis of Vzz; Co2's d orbitals hold 7.99 electrons, and dxy + dx²−y² − (dxz + dyz)/2 − dz² is −0.04, with z along the axis of Vzz. These counts move charge from anions to cations, so they compare only between sites with like neighbours, and to about 0.03 electron. A positive imbalance makes Vzz more positive, but uneven p orbitals, which aren't counted, often outweigh it.", "At Mn1, Mn2, Mn3, Ge1 and Ge2, a coarser mesh of k-points may change the gradient by up to a quarter, or by 0.04 × 10²¹ V/m² where it is small.", "Where the asymmetry is near 1, Vzz's sign and axis say little."]}, "run_times": {"this_property": ["r²SCAN single point with electric field gradients, 2 runs (18 atoms, spin-polarised): 2.2 min (432 k-points) and 3.6 min (784 k-points) on 16 vCPUs (AMD EPYC).", "r²SCAN single point (18 atoms, 432 k-points, spin-polarised): 2.8 min on 16 vCPUs (AMD EPYC).", "Together these used 2.3 vCPU-hours."]}}